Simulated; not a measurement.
{"formula": "Nb2Br8Cl", "space_group": "P-1", "property": "band gap", "method": {"name": "HSE06, without phonons or spin–orbit coupling", "program": "dft", "known_error": "In our one test on a magnet of a 4d or 5d metal HSE06's gap was about 2 eV wider than the measured one, and in 44 magnetic insulators of 3d metals it missed by 0.7 eV on average."}, "notes": ["Whether the gap is direct is judged in the zone of the magnetic cell, which is twice as large as the crystal's primitive cell and folds its bands.", "An atomic sphere holds only a third to three quarters of a 4d or 5d ion's spin.", "The remaining notes are on the crystal's structure and ground state.", "r²SCAN+rVV10 can choose the wrong magnetic order, or give one to a crystal that really has none."], "structure": {"cell": {"a": 6.611, "b": 7.423, "c": 7.949, "alpha": 76.69, "beta": 77.83, "gamma": 74.02}, "sites": [["Nb", "2i", 0.1179, 0.8796, 0.2884], ["Br", "2i", 0.1838, 0.2739, 0.6271], ["Br", "2i", 0.1965, 0.8037, 0.6015], ["Br", "2i", 0.3408, 0.1134, 0.1967], ["Br", "2i", 0.3883, 0.6056, 0.2056], ["Cl", "1a", 0, 0, 0]], "relaxed_in": "r²SCAN+rVV10", "starting_structure": "a calculated one from the Alexandria database"}, "values": {"band_gap_eV": 0.67, "gap_type": "indirect", "least_direct_gap_eV": 0.71, "sizes_of_the_largest_moments_within_atomic_spheres_μB": {"Nb": 0.52}}, "ground_state": {"method": "r²SCAN+rVV10", "program": "dft", "energy_above_hull_meV_per_atom": 73, "band_gap_eV": 0.3, "magnetic_order": "antiferromagnetic"}, "notes_on_the_results": {"notes": ["HSE06 was started in more than one way, since it can stay in whichever state of an open shell it begins with.", "The run that is given began from a filling of the orbitals that a search in PBEsol+U had found, with a U on the d or f orbitals in its semilocal first stage alone.", "It ends 0.8 meV per atom below the state that HSE06 reaches from r²SCAN+rVV10's moments alone, on the same structure.", "Its orbitals have less symmetry than the structure, which wasn't relaxed in that state.", "A distortion would probably widen the gap, and an edge may lie at only some of the k-points that the structure makes equivalent.", "Another state of the electrons lies only 0.8 meV per atom above this one in HSE06, and has a gap of about 0.5 eV, so the result hangs on a very small difference in energy.", "The remaining notes are on the crystal's structure and ground state.", "The crystal's relaxation began in space group C2/m with 11 atoms in the primitive cell, and didn't keep that symmetry."]}, "run_times": {"this_property": ["HSE06 single point with band energies, 2 runs (22 atoms, 12 k-points, bands at 8 k-points, spin-polarised): 48 to 65 s each on 32 vCPUs.", "PBEsol+U single point, 2 runs (22 atoms, 4 k-points, spin-polarised): 12 s each on 4 vCPUs (Intel Xeon).", "PBEsol+U search for the lowest filling of the orbitals (22 atoms, 4 k-points, spin-polarised, light settings): 2.3 min on 4 vCPUs (Intel Xeon).", "Together these used 71 vCPU-minutes."]}}